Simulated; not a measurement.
{"formula": "Rb2BaPaSe4", "space_group": "P2/m", "property": "electric field gradients and quadrupole couplings", "method": {"name": "r²SCAN+rVV10", "program": "dft", "known_error": "In our tests on 74 crystals, none a known magnet or with a U, 83 quadrupole couplings lay typically 10% from the measured ones, but small ones can be far off, and in four salts with nearly degenerate d orbitals Fe's Mössbauer splittings were mostly 1.6 to 3 times too large."}, "notes": ["The gradients are for atoms at rest. Vzz is the tensor's principal value of largest size. A coupling is the size of eQVzz/h, for the isotope's tabulated quadrupole moment Q (Stone, IAEA, INDC(NDS)-0833, 2021). A site's number counts its element's sites in the structure's order.", "Spin–orbit coupling is left out, which can move the gradients at and beside Pa. In our tests it moved some heavy elements' by next to nothing, and Bi's in Bi₂Se₃ by over half.", "The gradients are those of the magnetic state, whose order, uneven filling of the orbitals or slight distortion can give a site a gradient or an asymmetry that the structure's symmetry forbids. Where it makes a site's atoms differ, the largest is given. An NQR line leaves out the hyperfine field of that order, which would split it.", "The remaining notes are on the crystal's structure and ground state.", "Few compounds of Pa have been made, so a missing competing phase is likelier than usual.", "A partly filled 5f shell has several states in r²SCAN, and a calculation can end in one that is up to 0.1 eV per atom above the lowest, with another gap and another ranking of the magnetic orders.", "r²SCAN puts the filled 5f levels of protactinium too high and the empty ones too low, so the real gap may be much wider than r²SCAN's.", "With spin–orbit coupling a gap in r²SCAN+rVV10 is usually too narrow, so it needn't be nearer the real one than the gap without.", "r²SCAN+rVV10 can choose the wrong magnetic order, or give one to a crystal that really has none."], "caution": "Some of these results are doubtful; see the notes after them.", "values": {"sites": {"Rb1": {"Vzz_1e21_V_per_m2": -2.59, "asymmetry": 0.64, "Vzz_axis": "at 40° to its shortest bond (to Se)", "isotope": "87Rb", "quadrupole_coupling_size_MHz": 8.35, "highest_NQR_line_MHz": 4.45}, "Rb2": {"Vzz_1e21_V_per_m2": -4.59, "asymmetry": 0.59, "Vzz_axis": "at 43° to its shortest bond (to Se)", "isotope": "87Rb", "quadrupole_coupling_size_MHz": 14.8, "highest_NQR_line_MHz": 7.82}, "Ba": {"Vzz_1e21_V_per_m2": 7.71, "asymmetry": 0.92, "isotope": "137Ba", "quadrupole_coupling_size_MHz": 44.0, "highest_NQR_line_MHz": 24.9}, "Pa": {"Vzz_1e21_V_per_m2": null}, "Se1": {"Vzz_1e21_V_per_m2": -3.35, "asymmetry": 0.82}, "Se2": {"Vzz_1e21_V_per_m2": -6.15, "asymmetry": 0.24}}}, "structure": {"cell": {"a": 7.914, "b": 4.458, "c": 8.261, "beta": 108.06}, "sites": [["Rb", "1a", 0, 0, 0], ["Rb", "1e", 0.5, 0.5, 0], ["Ba", "1f", 0, 0.5, 0.5], ["Pa", "1g", 0.5, 0, 0.5], ["Se", "2m", 0.2733, 0, 0.7075], ["Se", "2n", 0.2922, 0.5, 0.2991]], "relaxed_in": "r²SCAN+rVV10", "starting_structure": "a calculated one from the Alexandria database"}, "ground_state": {"method": "r²SCAN+rVV10", "program": "dft", "energy_above_hull_meV_per_atom": 16, "magnetic_order": "antiferromagnetic", "kind_of_order_is_decided_in_this_method": false}, "notes_on_the_results": {"notes": ["In 10²¹ V/m², Vzz comes out as −20.2 (asymmetry 0.81) at Pa. That isn't given as a value, since the f shell may be partly filled, and this calculation can't be relied on for which of its orbitals are filled.", "Where the asymmetry is near 1, Vzz's sign and axis say little.", "The remaining notes are on the crystal's structure and ground state.", "The ground state's moments on protactinium are the spins alone, without the orbital moments that spin–orbit coupling brings. The real moments on protactinium, and their order, may be quite different, or they may vanish.", "The magnetic order is undecided, since the lowest states are too close to rank with confidence.", "The gap depends on the order: in r²SCAN+rVV10 and on the same k-points, another state, with a net moment of 1.0 μB per formula unit, has a gap that is 0.13 eV narrower."]}, "run_times": {"this_property": ["r²SCAN+rVV10 single point with electric field gradients (16 atoms, 72 k-points, spin-polarised): 83 s on 16 vCPUs (Intel Xeon)."]}}